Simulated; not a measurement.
{"formula": "Ni2HfGa", "space_group": "Fm-3m", "property": "relaxed structure and ground state", "method": {"name": "vdW-DF3-opt2", "program": "VASP 6.6.1", "in_general": "The crystal is relaxed with density functional theory in VASP, a plane-wave PAW code, using vdW-DF3-opt2, a nonlocal van der Waals functional, with spin. DFT starts from a learned potential's guess (PET-MAD or PET-OMat) where that lies near the starting structure, and from the starting structure too where the guess goes far. A few collinear magnetic orders are tried wherever a moment survives, and the relaxation keeps the starting symmetry unless such an order lowers it. All this is at 0 K, for perfectly ordered crystals, without zero-point energy, spin–orbit coupling or a Hubbard U. VASP gives the energies, forces and stresses, and our own optimiser moves the atoms and the cell, with the stress corrected for the finite cutoff."}, "values": {"volume_Å3_per_atom": 13.76, "density_g_per_cm3": 11.03, "formation_energy_eV_per_atom": -0.567, "band_gap_eV": 0.0, "magnetic_order": "none"}, "structure": {"cell": {"a": 6.038}, "sites": [["Ni", "8c", 0.25, 0.25, 0.25], ["Hf", "4a", 0, 0, 0], ["Ga", "4b", 0.5, 0.5, 0.5]], "relaxed_in": "vdW-DF3-opt2", "starting_structure": "a measured one from the Crystallography Open Database", "before_relaxation": {"space_group": "Fm-3m", "cell": {"a": 6.045}, "sites": [["Ni", "8c", 0.25, 0.25, 0.25], ["Hf", "4a", 0, 0, 0], ["Ga", "4b", 0.5, 0.5, 0.5]]}}, "measured": ["Measured at an unlisted temperature: a = 6.045 Å (Materials Letters 1, 90, 1983; COD 1523077). The relaxed volume is 0.3% smaller."], "notes_on_the_results": {"notes": ["Relaxed Ni₂HfGa: space group Fm-3m, 4 atoms in the primitive cell, 13.76 Å³ per atom, 11.03 g/cm³", "Neighbours: Ni has 4 Hf at 2.61 Å, 4 Ga at 2.61 Å and 6 Ni at 3.02 Å. Hf has 8 Ni at 2.61 Å and 6 Ga at 3.02 Å. Ga has 8 Ni at 2.61 Å and 6 Hf at 3.02 Å.", "Formation energy: −0.567 eV per atom, from ferromagnetic fcc Ni (space group Fm-3m), hcp Hf (space group P6_3/mmc) and α-Ga (space group Cmce).", "Magnetism: no moments. No lower state came from starting with parallel or opposed spins.", "Band gap (vdW-DF3-opt2): none, so it is a metal. The density of states at the Fermi level, averaged over about 0.1 eV, is 0.72 per eV per atom."]}, "run_times": {"this_calculation": ["VASP, vdW-DF3-opt2 single point, 11 runs (light settings): from 21 s (4 atoms, 432 k-points) to 2.1 min (8 atoms, 256 k-points, spin-polarised) on 16 vCPUs, summing to 12 min.", "The learned potential PET-OMat, finite-difference Hessian to precondition DFT's relaxation, 2 runs (4 atoms): 8 to 10 s each on 4 vCPUs (AMD EPYC).", "VASP, vdW-DF3-opt2 relaxation, 2 runs (4 atoms, 3 steps): 55 s (7×7×7 k-mesh) and 2.6 min (2,000 k-points) on 16 vCPUs (Intel Xeon).", "VASP, vdW-DF3-opt2 single point with band energies (4 atoms, 9×9×9 k-mesh, bands at 72 k-points): 51 s on 16 vCPUs (AMD EPYC).", "Together these used 4.3 vCPU-hours."]}}